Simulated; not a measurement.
{"formula": "Zr3Au4", "space_group": "I4/mmm", "property": "orbital make-up of the electronic states", "method": {"name": "r²SCAN, with Löwdin's projections of the states", "program": "our DFT code", "known_error": "In our tests on 61 crystals, our DFT code and VASP agreed within 0.05 eV on a centre and 1 point on a share nine times in ten, but another choice of orbitals often changes a share by 10 to 60% of itself, and typically moves a centre by 0.1 eV, or by 0.3 for an early metal's d and 0.7 for a metal's p."}, "notes": ["Our DFT code projects the states on free atoms' orbitals, made orthogonal by Löwdin's method, and our own script averages over energy, so counts and shares are approximate.", "A shell's centre is the mean energy of the middle 80% of its filled states, over all its element's atoms, and its marks are the means around their 10% and 90% points. Its count includes its share of the bonds, so a formally empty shell has one too.", "Energies are from the Fermi level, and states are counted down to −12 eV, or −17 for Zr 4d. A shell may have gaps between its marks, so its centre is a mean and needn't be a level. Weight in a distant band can pull a mark far out, and the centre too.", "Densities of states are of both spins, and are converged to about 5%, except beside narrow peaks and in dips. Those at the Fermi level are averaged over about 0.1 eV, so beside a steep edge they take in its tail.", "The rest of the states lies in shells that aren't named, such as most elements' outer s, or in no orbital, as between the atoms. Most metals' empty p shells aren't projected on, so their neighbours' counts and shares take in part of that weight.", "These states are calculated without spin–orbit coupling, which would split Au 5d."], "values": {"filled_shells": {"Zr 4d": {"electrons_per_atom": 3.1, "centre_eV": -2.22, "lower_mark_eV": -6.1, "upper_mark_eV": -0.4}, "Au 5d": {"electrons_per_atom": 9.6, "centre_eV": -5.23, "lower_mark_eV": -6.6, "upper_mark_eV": -3.8}}, "states_at_the_fermi_level_per_eV_per_atom": 0.43, "mean_states_per_eV_per_atom_in_ranges_from_the_fermi_level": {"−1.5 to 0 eV": 0.63, "−0.3 to 0 eV": 0.53, "0 to 0.3 eV": 0.48, "0 to 1.5 eV": 0.63}, "shares_at_the_fermi_level_percent": {"Zr 4d": 68, "Au 5d": 8, "the rest": 25}, "states_at_the_fermi_level_per_eV_per_atom_of_its_element": {"Zr 4d": 0.68, "Au 5d": 0.06}}, "structure": {"cell": {"a": 3.556, "c": 21.497}, "sites": [["Zr", "2a", 0, 0, 0], ["Zr", "4e", 0, 0, 0.2943], ["Au", "4e", 0, 0, 0.1392], ["Au", "4e", 0, 0, 0.4322]], "relaxed_in": "r²SCAN", "starting_structure": "a calculated one from the Alexandria database"}, "ground_state": {"method": "r²SCAN", "program": "our DFT code", "energy_above_hull_meV_per_atom": 19, "magnetic_order": "none"}, "notes_on_the_results": {"notes": ["Within 1.5 eV of the Fermi level the density of states, per eV and atom and averaged over about 0.1 eV, is highest (1.20) at +1.10 eV. Within 1.5 eV of the Fermi level it is lowest (0.27) at +0.40 eV."]}, "run_times": {"this_property": ["Our DFT code, r²SCAN single point with density of states (7 atoms, 10×10×10 k-mesh, 19×19×19 k-mesh for the density of states): 37 s on 16 vCPUs (AMD EPYC)."]}}